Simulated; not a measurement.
{"formula": "Ba2AgMoO6", "space_group": "C2/m", "property": "band gap and magnetic moments under pressure", "method": {"name": "r²SCAN, from cells of slightly less and more volume with the shape and atoms relaxed, at 0 K", "program": "dft", "known_error": "In our tests of r²SCAN on nine mostly stiff crystals without moments, the gap's dE/d ln V was on average 1.0 eV from the measured one and its dE/dP 7 meV per GPa, though a soft crystal's error per GPa can be many times that, and those tests say nothing of a magnet's slopes."}, "notes": ["The remaining notes are on the crystal's structure and ground state.", "r²SCAN can choose the wrong magnetic order, or give one to a crystal that really has none."], "caution": "Some of these results are doubtful; see the notes after them.", "values": {"gap_slope_with_pressure_meV_per_GPa": -6.8, "gap_slope_with_log_volume_eV": 0.82, "least_direct_gap_slope_with_log_volume_eV": 0.89, "log_moment_slope_with_log_volume": -0.09, "hydrostatic_bulk_modulus_GPa": 119}, "structure": {"cell": {"a": 10.015, "b": 5.966, "c": 6.039, "beta": 126.84}, "sites": [["Ag", "2a", 0, 0, 0], ["Ba", "4i", 0.2503, 0, 0.7514], ["Mo", "2d", 0, 0.5, 0.5], ["O", "4i", 0.2613, 0, 0.2173], ["O", "8j", 0.0226, 0.2743, 0.3005]], "relaxed_in": "r²SCAN", "starting_structure": "a calculated one from the Alexandria database"}, "ground_state": {"method": "r²SCAN", "program": "dft", "energy_above_hull_meV_per_atom": 66, "band_gap_eV": 0.08, "magnetic_order": "antiferromagnetic"}, "notes_on_the_results": {"notes": ["With 1% less and more volume (steps of 0.01 in ln V), and the shape and atoms relaxed, in the same magnetic order, the pressure changes by +1.23 and −1.16 GPa, which is a bulk modulus of 119 GPa. Each 1% of volume changes a by 0.28%, b by 0.39% and c by 0.36%, and the angles too.", "The r²SCAN gap changes by −9 meV when squeezed and by +8 meV when stretched, so dE/d ln V is 0.82 eV and dE/dP is −6.8 meV per GPa.", "The least direct gap changes by −9 meV when squeezed and by +9 meV when stretched, so its dE/d ln V is 0.89 eV and its dE/dP is −7.4 meV per GPa.", "The integral of the spin density's size, which is 0.07 μB per atom, changes by +0.07% when squeezed and by −0.11% when stretched, so d ln m/d ln V is −0.09.", "Its elastic constants didn't settle whether the structure is mechanically stable, and these results are for it with its symmetry kept.", "A slope of under 1 eV in the volume is within the method's error, so even its sign is unsure.", "The remaining notes are on the crystal's structure and ground state.", "Against the structure on which the magnetic orders were first compared, the lowest one's relaxation strains the crystal by up to 1.7% and shifts atoms by up to 0.04 Å.", "Without a U, the gap in r²SCAN of a compound with moments on an open d shell can be several times too narrow."]}, "run_times": {"this_property": ["r²SCAN relaxation in a fixed cell, 7 runs (20 atoms, 147 k-points, spin-polarised): from 26 s (2 steps) to 53 s (4 steps) on 16 vCPUs (AMD EPYC), summing to 4.2 min.", "r²SCAN single point with band energies, 3 runs (20 atoms, 147 k-points, bands at 152 k-points, spin-polarised): 41 to 64 s each on 16 vCPUs (AMD EPYC), summing to 2.5 min.", "Together these used 1.8 vCPU-hours."]}}